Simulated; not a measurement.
{"formula": "Bi3O5", "space_group": "C2/m", "property": "plasma frequency and Fermi velocity", "method": {"name": "r²SCAN", "program": "The DFT code and BoltzTraP2 26.3.1", "known_error": "In our tests on 28 metals, its plasma frequencies missed the measured ones by 13% in the median and were mostly too high, most of all in the magnets Fe and FeSn, at 1.7 and 2.6 times the measured."}, "notes": ["BoltzTraP2 interpolated the bands from 1132 irreducible k-points. The sums over the Fermi surface are at 300 K, without spin–orbit coupling. The plasma frequency is Drude's, unscreened. All electrons are taken to have one mean free path λ, which isn't calculated. Correlations that make electrons heavier are left out."], "caution": "Some of these results are doubtful; see the notes after them.", "values": {"plasma_frequency_eV": 2.29, "rms_fermi_velocity_1e5_m_per_s": 5.9, "resistivity_times_mean_free_path_1e-16_ohm_m2": 57.2, "lowest_plasma_frequency_eV": 0.25, "highest_plasma_frequency_eV": 3.81, "resistivity_times_mean_free_path_along_best_axis_1e-16_ohm_m2": 20.7, "resistivity_times_mean_free_path_along_worst_axis_1e-16_ohm_m2": null}, "structure": {"cell": {"a": 11.668, "b": 5.617, "c": 4.215, "beta": 110.04}, "sites": [["Bi", "2a", 0, 0, 0], ["Bi", "4i", 0.3188, 0, 0.2758], ["O", "2c", 0, 0, 0.5], ["O", "8j", 0.1646, 0.2492, 0.1489]], "relaxed_in": "r²SCAN", "starting_structure": "a calculated one from the Materials Project"}, "ground_state": {"method": "r²SCAN", "program": "dft", "energy_above_hull_meV_per_atom": 70, "magnetic_order": "none"}, "notes_on_the_results": {"notes": ["The plasma frequency is 3.81 eV along c, 1.08 along b and 0.25 normal to the bc plane, with a root mean square of 2.29.", "The resistivity times λ is 20.7 × 10⁻¹⁶ Ω m² along c, 257 along b and 5100 normal to the bc plane, with a harmonic mean of 57.2. A product of over 999 isn't given as a value, since it is only rough, and the k-mesh's noise can make it far too low.", "Its free electrons move almost only along one direction. Such a metal often opens a gap by a Peierls distortion, which needs a larger cell or less symmetry than the relaxation allows.", "The remaining notes are on the crystal's structure and ground state.", "The crystal's relaxation began in space group C2/c with 16 atoms in the primitive cell, and ended within 0.03 Å of the higher symmetry of space group C2/m.", "By the formula's charges, its Bi has a partly filled s shell, so in the real crystal those ions may split into two valences and open a gap. In our tests BaBiO₃, SrBiO₃ and BiO₂ were metals with one Bi site, but had gaps in lower forms with two."]}, "run_times": {"this_property": ["r²SCAN single point with band energies, 5 runs (8 atoms, 360 k-points): from 8 s (bands at 320 k-points) to 18 s (bands at 1,132 k-points) on 16 vCPUs (AMD EPYC), summing to 55 s.", "BoltzTraP2, band interpolation and Boltzmann transport, 3 runs (8 atoms, 1 band): from 3 s (163 irreducible k-points) to 6 s (1,132 irreducible k-points) on 4 vCPUs (AMD EPYC), summing to 13 s.", "Together these used 16 vCPU-minutes."]}}